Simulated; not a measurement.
{"formula": "Tc", "space_group": "P6_3/mmc", "property": "electric field gradients and quadrupole couplings", "method": {"name": "r²SCAN", "program": "dft", "known_error": "In our tests on 74 crystals, 83 quadrupole couplings of various elements lay typically 10% from the measured ones, and within 25% four times in five, though small ones can be far off."}, "notes": ["The gradients are for atoms at rest. Vzz is the tensor's principal value of largest size. A coupling is the size of eQVzz/h, for the isotope's tabulated quadrupole moment Q (Stone, IAEA, INDC(NDS)-0833, 2021)."], "values": {"sites": {"Tc": {"Vzz_1e21_V_per_m2": -1.79, "asymmetry": 0.0, "Vzz_axis": "along c", "isotope": "99Tc", "quadrupole_coupling_size_MHz": 5.57, "highest_NQR_line_MHz": 0.928}}}, "structure": {"cell": {"a": 2.736, "c": 4.38}, "sites": [["Tc", "2c", "1/3", "2/3", 0.25]], "relaxed_in": "r²SCAN", "starting_structure": "a measured one from the Crystallography Open Database"}, "measured": ["The measured quadrupole coupling of its Tc atoms is 5.716 MHz, for ⁹⁹Tc, at 293 K, by nuclear magnetic resonance, on a polycrystal (quoted by Vianden, in a table of electric field gradients in metals)."], "ground_state": {"method": "r²SCAN", "program": "dft", "energy_above_hull_meV_per_atom": 0, "magnetic_order": "none"}, "notes_on_the_results": {"notes": ["By Löwdin's projections, Tc's d orbitals hold 6.11 electrons, and dxy + dx²−y² − (dxz + dyz)/2 − dz² is 0.00, with z along the axis of Vzz. These counts move charge from anions to cations, so they compare only between sites with like neighbours, and to about 0.03 electron. A positive imbalance makes Vzz more positive, but uneven p orbitals, which aren't counted, often outweigh it."]}, "run_times": {"this_property": ["r²SCAN single point with electric field gradients, 2 runs (2 atoms): 8 s (17,100 k-points) and 14 s (43,706 k-points) on 4 vCPUs (AMD EPYC).", "r²SCAN single point (2 atoms, 8,640 k-points): 6 s on 4 vCPUs (AMD EPYC).", "Together these used 1.9 vCPU-minutes."]}}